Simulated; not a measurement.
{"formula": "Ca4Pt3Ag", "space_group": "R-3m", "property": "optical response and colour of a metal", "method": {"name": "r²SCAN", "program": "dft", "known_error": "In our tests on 21 metals, its reflectance near 633 nm missed the measured one by 4 percentage points in the median, but by 19 to 28 in copper, TiN and AuAl₂, and in an earlier test by 38 in VN."}, "notes": ["The spectrum is that of independent particles, without local fields or spin–orbit coupling. The free electrons' damping isn't calculated, but taken as 0.1 eV. The transitions between bands are smeared by 0.1 eV, and their lifetimes, which would smooth peaks and dips, are left out.", "A reflectance is a flat surface's at normal incidence, and the colour is that of its mirror reflection in daylight. They and ε are means over polarisations. The film is free-standing and has that mean ε, and the sunlight is AM1.5G. The sphere is far smaller than the wavelength, and a value for a range is a mean over photon energy.", "The lowest plasmon is taken as the first energy at which ε₁ rises through zero with an ε₂ under 2, or under 5 if that zero is sharp. The strongest peak of energy loss can lie far higher. Over 8 eV ε₁ often grazes zero, so the plasmon can be many eV wide, and another zero could have counted. Its energy hasn't been tested against measurement."], "structure": {"cell": {"a": 4.966, "c": 24.363}, "sites": [["Ca", "6c", 0, 0, 0.1211], ["Ca", "6c", 0, 0, 0.3712], ["Pt", "3a", 0, 0, 0], ["Pt", "6c", 0, 0, 0.2465], ["Ag", "3b", 0, 0, 0.5]], "relaxed_in": "r²SCAN", "starting_structure": "a calculated one from the Alexandria database"}, "values": {"unscreened_plasma_energy_of_free_electrons_eV": 4.52, "polarisation_of_plasmon_and_onset": "none, as they are those of the mean ε", "lowest_plasmon_eV": 10.2, "interband_onset_eV": null, "reflectance_percent": {"450 nm": 58, "550 nm": 65, "633 nm": 65, "650 nm": 64}, "permittivity_at_633_nm": {"ε1": -9.8, "ε2": 17}, "interband_ε2": {"0.5 eV": 24, "0.75 eV": 25, "1 eV": 35, "1.25 eV": 34, "1.5 eV": 26, "2 eV": 16, "3 eV": 5.6, "5 eV": 3.9}, "plasmonic_quality_−ε1/ε2_at_633_nm": 0.58, "colour_CIELAB": {"L*": 84, "a*": -1, "b*": 6, "C*": 6}, "sunlight_absorbed_by_an_opaque_piece_percent": 36, "daylight_through_a_10_nm_film_percent": 32, "width_of_hyperbolic_range_eV": 0.0, "absorption_of_a_small_sphere_in_water_um2_per_um3": {"400 to 700 nm": 28, "700 to 1350 nm": 4.8}, "mean_interband_ε2_from_800_to_2500_nm": 29}, "ground_state": {"method": "r²SCAN", "program": "dft", "energy_above_hull_meV_per_atom": 30, "magnetic_order": "none"}, "notes_on_the_results": {"notes": ["The mean ε₁ first rises through zero at 0.90 eV, but with an ε₂ of 33 that is too damped to count as a plasmon. The lowest zero that is sharp, or has little loss, is the plasmon at 10.20 eV.", "Up to 8 eV, the mean ε₂ of the transitions between bands has local peaks of 38 at 1.1 eV and 5.9 at 6.0 eV. It is already over 1 at 0.3 eV, the lowest energy that is looked at, so no onset is given. A clear window, in which it stays under 1 just above the plasmon, is looked for only where the plasmon lies under 5 eV.", "Between 0.5 and 5 eV, a small sphere of it in water absorbs with its most prominent peak at 4.04 eV, where its cross-section for each volume is 72 μm² per μm³ and ε is −0.81 + 4.2i. The sphere's plasmon needs ε₁ near −3.5 and a small ε₂.", "From 6.06 eV to 6.14 eV, ε₁ is negative for one polarisation and positive for another. But to count as hyperbolic it has to be larger in size than ε₂ in both, and no such range is 0.05 eV wide. Within that stretch it comes nearest at 6.07 eV, where ε is 0.13 + 5.5i across c and −0.12 + 6.4i along c."]}, "run_times": {"this_property": ["r²SCAN single point with independent-particle optics (8 atoms, 392 k-points, 144 bands, k·p interpolation between the k-points): 2.0 min on 4 vCPUs (Intel Xeon)."]}}